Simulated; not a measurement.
{"formula": "Sr2La2O5", "space_group": "Cmce", "property": "electronic permittivity and Born charges", "method": {"name": "HSE06 perturbation theory, with the ions held, on the structure from r²SCAN", "program": "dft", "known_error": "In our tests of HSE06 on 19 crystals without moments, the electronic permittivity was typically 2% from the measured one, and at worst 35% too low."}, "notes": ["The indices and the reflectance, at normal incidence, hold well below the gap and above the vibrations, and the polarisability is by Clausius and Mossotti's relation. A single permittivity is a mean over directions, and the single index and the reflectance follow from the mean electronic permittivity. The principal indices are listed lowest first, and the birefringence is their spread.", "Tensors have x along a and y in the plane of a and b, and a Born tensor is that of the atom at its site's listed position, with a row for each direction of the field. An element's sites are numbered in the structure's order.", "The structure's stability wasn't tested in HSE06.", "The remaining notes are on the crystal's structure and ground state.", "The gap in r²SCAN is typically 20 to 30% too narrow, by our tests."], "values": {"electronic_permittivity": 4.0, "refractive_index": 2.0, "principal_refractive_indices": [1.962, 2.015, 2.021], "birefringence": 0.059, "reflectance_below_the_gap": 0.111, "electronic_polarisability_Å3_per_formula_unit": 17.1, "electronic_permittivity_tensor": [[3.85, 0, 0], [0, 4.09, 0], [0, 0, 4.06]], "born_charges_e": [{"site": "Sr", "mean": 2.52, "tensor": [[3.12, 0, 0], [0, 2.27, 0.12], [0, 0.09, 2.18]]}, {"site": "La", "mean": 3.86, "tensor": [[3.18, 0, 0], [0, 4.15, 0.12], [0, 0.12, 4.26]]}, {"site": "O1", "mean": -2.61, "tensor": [[-1.94, 0, 0], [0, -2.95, 0.09], [0, -0.09, -2.94]]}, {"site": "O2", "mean": -2.54, "tensor": [[-2.66, 0.22, -0.24], [0.23, -2.47, 0.16], [-0.24, 0.19, -2.48]]}]}, "structure": {"cell": {"a": 12.277, "b": 6.821, "c": 6.858}, "sites": [["Sr", "8d", 0.2063, 0, 0], ["La", "8f", 0, 0.1673, 0.667], ["O", "4a", 0, 0, 0], ["O", "16g", 0.13, 0.1585, 0.3481]], "relaxed_in": "r²SCAN", "starting_structure": "a calculated one from the Alexandria database"}, "ground_state": {"method": "r²SCAN", "program": "dft", "energy_above_hull_meV_per_atom": 60, "magnetic_order": "none"}, "run_times": {"this_property": ["HSE06 single point (18 atoms, 3×3×3 k-mesh): 12 s on 16 vCPUs (AMD EPYC).", "HSE06 DFPT permittivity and Born charges with their ground state (18 atoms, 3×3×3 k-mesh, further k-points of its own for the field's response): 75 s on 32 vCPUs (Intel Xeon).", "Together these used 43 vCPU-minutes."]}}